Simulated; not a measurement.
{"formula": "LiBa3Ir2O9", "space_group": "P6_3/mmc", "property": "Bader charges", "method": {"name": "r²SCAN, with Bader's analysis of the density", "program": "our DFT code", "known_error": "In our tests on over 100 crystals, our DFT code's and VASP's mean charges of an element differed by 0.01 e in the median, and by about 0.3 e at most, in perchlorates, where our DFT code's match a calculation with all the electrons."}, "notes": ["Sites are numbered by element in the order of the structure's list, and are given only where an element's atoms differ by 0.05 e or more.", "A Bader charge is not an oxidation state: in a salt it's usually smaller, and in an alloy it also counts how the atoms share the space.", "Our own script averages the atoms' charges, and gives any maximum of the density on a bond between two like atoms of a non-metal or metalloid to those atoms.", "The values leave out spin–orbit coupling.", "The remaining notes are on the crystal's structure and ground state.", "With spin–orbit coupling a gap in r²SCAN is usually too narrow, so it needn't be nearer the real one than the gap without.", "The magnetic orders were compared without spin–orbit coupling, which is strong on Ir, and can change which is lowest.", "r²SCAN can choose the wrong magnetic order, or give one to a crystal that really has none."], "caution": "The crystal's structure or ground state is in some doubt; see the notes after the results.", "structure": {"cell": {"a": 5.795, "c": 14.269}, "sites": [["Li", "2a", 0, 0, 0], ["Ba", "2b", 0, 0, 0.25], ["Ba", "4f", "1/3", "2/3", 0.086], ["Ir", "4f", "1/3", "2/3", 0.6533], ["O", "6h", 0.5168, 0.0336, 0.25], ["O", "12k", 0.1735, 0.347, 0.5837]], "relaxed_in": "r²SCAN", "starting_structure": "a measured one from the Crystallography Open Database"}, "values": {"mean_charges_e": {"Li": 0.92, "Ba": 1.62, "Ir": 2.01, "O": -1.09}, "charges_of_unlike_sites_e": {"O1": -1.12, "O2": -1.08}, "mean_basin_volumes_Å3": {"Li": 3.0, "Ba": 22.2, "Ir": 10.8, "O": 12.9}}, "ground_state": {"method": "r²SCAN", "program": "our DFT code", "energy_above_hull_meV_per_atom": 0, "magnetic_order": "antiferromagnetic", "kind_of_order_is_decided_in_this_method": false}, "notes_on_the_results": {"notes": ["The remaining notes are on the crystal's structure and ground state.", "The magnetic order is undecided, since the states that were compared may fill their orbitals differently.", "In its magnetic order, a distortion strains the crystal by up to 0.5% and shifts atoms by up to 0.07 Å, which is averaged out in the structure that is given.", "Without a U, the gap in r²SCAN of a compound with moments on an open d shell can be several times too narrow."]}, "run_times": {"this_property": ["Our DFT code, r²SCAN single point with Bader charges (60 atoms, 48 k-points, spin-polarised): 2.0 min on 16 vCPUs (AMD EPYC)."]}}